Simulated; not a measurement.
{"series": "Wet etching by H₂O₂, as an oxidant, with 3 further water molecules: Ge(SiH₃)–SiH₃, with H or F on the centre", "what_changes": "the number of F groups on the centre", "about": "These values are gathered from the members' own records, and the series may have further members that aren't given here. A pair of members is compared in the methods that have both. The methods disagree on it if two put it in opposite orders, each by more than any stated margin, and it's otherwise too close to tell if one is within that margin. Signs are counted likewise. A percentage is null where the mean size is within the margin. Agreement between methods doesn't show that they're right.", "quantities": [{"quantity": "the free-energy barrier at 25 °C, in kJ/mol, as the largest rise from the separate reactants, their complex or an intermediate", "methods_and_checks": ["Each cluster is a free molecule, whose name gives the bond that breaks after a dash, or as atoms 1 and 2 of its SMILES, and one step's rate isn't a film's etch rate. The functionals' values are def2-TZVPD single points by PySCF 2.15.1, in SMD water unless another continuum is named, on B3LYP-D4's structures, which a learned potential proposed, and with B3LYP-D4's vibrations. Any CCSD(T) is Psi4 1.11's DLPNO, with MP2's correction to the basis limit and ωB97M-V's solvation. The separate reactants are the cluster alone, and the etchant with its waters, each at 1 mol/L but for water, which is pure. Every method's barrier is along the path whose top is the lowest found by ωB97M-V, though it may start from a minimum beside that path, and every method's highest free energy is on that same path, which needn't be the lowest by the other methods. These calculations missed their check against measurements. ωB97M-V's barriers are 13 kJ/mol (17%) off on average for molecules in water, and order 49 of 53 clearly different pairs rightly, but its differences are about as far off as the measured ones are large. Against films' etch rates it's 27 kJ/mol (30%) off for Si, Ge and their compounds, and 44 (54%) too low for metals' oxides. It orders only 24 of 35 clear pairs of films rightly, and wrongly makes nitride faster than silica in dilute HF, and Ge slower than Si in H₂O₂.", "In our oxidations by peroxides, ωB97M-V is on average 14 kJ/mol (about 12% of the barrier) above CCSD(T) at 100 highest saddles whose O–O is over 1.7 Å, by up to 49, but on average level with it at 292 shorter ones. So a barrier with a long O–O is probably too high, and its choice between two mechanisms with unlike O–O lengths is unreliable.", "The products' complex is the lowest oxidised form that was found, which may lie further steps beyond the last saddle."], "members": [{"member": "GeH₂(SiH₃)–SiH₃", "note": "Oxidation in several steps.", "ωB97M-V": 131.7, "PBE0-D3(BJ)": 115.7, "r²SCAN-D4": 87.9, "LC-ωPBE-D3(BJ)": 148.8, "CCSD(T)": 133.8, "ωB97M-V in C-PCM": 138.9}, {"member": "GeH(SiH₃)F–SiH₃", "note": "Oxidation in several steps.", "ωB97M-V": 99.5, "PBE0-D3(BJ)": 99.7, "LC-ωPBE-D3(BJ)": 127.0, "ωB97M-V in C-PCM": 106.3}, {"member": "Ge(SiH₃)F₂–SiH₃", "note": "Oxidation in several steps. Its record lists a doubt.", "ωB97M-V": 74.1, "PBE0-D3(BJ)": 72.1, "r²SCAN-D4": 49.5, "LC-ωPBE-D3(BJ)": 110.5, "ωB97M-V in C-PCM": 80.1}]}, {"quantity": "the path's highest free energy above the separate reactants at 25 °C, in kJ/mol", "methods_and_checks": ["Each cluster is a free molecule, whose name gives the bond that breaks after a dash, or as atoms 1 and 2 of its SMILES, and one step's rate isn't a film's etch rate. The functionals' values are def2-TZVPD single points by PySCF 2.15.1, in SMD water unless another continuum is named, on B3LYP-D4's structures, which a learned potential proposed, and with B3LYP-D4's vibrations. Any CCSD(T) is Psi4 1.11's DLPNO, with MP2's correction to the basis limit and ωB97M-V's solvation. The separate reactants are the cluster alone, and the etchant with its waters, each at 1 mol/L but for water, which is pure. Every method's barrier is along the path whose top is the lowest found by ωB97M-V, though it may start from a minimum beside that path, and every method's highest free energy is on that same path, which needn't be the lowest by the other methods. These calculations missed their check against measurements. ωB97M-V's barriers are 13 kJ/mol (17%) off on average for molecules in water, and order 49 of 53 clearly different pairs rightly, but its differences are about as far off as the measured ones are large. Against films' etch rates it's 27 kJ/mol (30%) off for Si, Ge and their compounds, and 44 (54%) too low for metals' oxides. It orders only 24 of 35 clear pairs of films rightly, and wrongly makes nitride faster than silica in dilute HF, and Ge slower than Si in H₂O₂.", "In our oxidations by peroxides, ωB97M-V is on average 14 kJ/mol (about 12% of the barrier) above CCSD(T) at 100 highest saddles whose O–O is over 1.7 Å, by up to 49, but on average level with it at 292 shorter ones. So a barrier with a long O–O is probably too high, and its choice between two mechanisms with unlike O–O lengths is unreliable.", "The products' complex is the lowest oxidised form that was found, which may lie further steps beyond the last saddle."], "members": [{"member": "GeH₂(SiH₃)–SiH₃", "ωB97M-V": 131.7, "PBE0-D3(BJ)": 115.7, "r²SCAN-D4": 87.9, "LC-ωPBE-D3(BJ)": 148.8, "CCSD(T)": 133.8, "ωB97M-V in C-PCM": 138.9}, {"member": "GeH(SiH₃)F–SiH₃", "ωB97M-V": 99.5, "PBE0-D3(BJ)": 99.7, "LC-ωPBE-D3(BJ)": 127.0, "ωB97M-V in C-PCM": 106.3}, {"member": "Ge(SiH₃)F₂–SiH₃", "ωB97M-V": 74.1, "PBE0-D3(BJ)": 72.1, "r²SCAN-D4": 49.5, "LC-ωPBE-D3(BJ)": 110.5, "ωB97M-V in C-PCM": 80.1}]}, {"quantity": "the free energy of the whole reaction with the neutral reagent, between separate molecules with no explicit water at 25 °C, in kJ/mol", "methods_and_checks": ["Each cluster is a free molecule, whose name gives the bond that breaks after a dash, or as atoms 1 and 2 of its SMILES, and one step's rate isn't a film's etch rate. The functionals' values are def2-TZVPD single points by PySCF 2.15.1, in SMD water unless another continuum is named, on B3LYP-D4's structures, which a learned potential proposed, and with B3LYP-D4's vibrations. Any CCSD(T) is Psi4 1.11's DLPNO, with MP2's correction to the basis limit and ωB97M-V's solvation. The separate reactants are the cluster alone, and the etchant with its waters, each at 1 mol/L but for water, which is pure.", "Against eight measured equilibria, ωB97M-V's net reactions are 28 kJ/mol (109%) too favourable for the four in which HF replaces a borate's OH, and 6 (47%) off on average for the rest."], "members": [{"member": "GeH₂(SiH₃)–SiH₃", "ωB97M-V": -418.4, "PBE0-D3(BJ)": -397.1, "r²SCAN-D4": -407.7, "LC-ωPBE-D3(BJ)": -411.7, "CCSD(T)": -424.4, "ωB97M-V in C-PCM": -416.4}, {"member": "GeH(SiH₃)F–SiH₃", "ωB97M-V": -444.0, "PBE0-D3(BJ)": -422.8, "r²SCAN-D4": -435.0, "LC-ωPBE-D3(BJ)": -437.9, "CCSD(T)": -451.8, "ωB97M-V in C-PCM": -442.8}, {"member": "Ge(SiH₃)F₂–SiH₃", "ωB97M-V": -449.4, "PBE0-D3(BJ)": -427.8, "r²SCAN-D4": -440.8, "LC-ωPBE-D3(BJ)": -443.6, "CCSD(T)": -458.8, "ωB97M-V in C-PCM": -450.9}], "agreement": {"margin": 4.0, "all methods": {"on_each_member's_sign": {"agree": 3, "disagree": 0}, "on_each_pair's_order": {"agree": 3, "disagree": 0}}, "PBE0-D3(BJ) against ωB97M-V": {"on_each_member's_sign": {"agree": 3, "disagree": 0}, "on_each_pair's_order": {"agree": 3, "disagree": 0}, "mean_difference": 21.4, "mean_absolute_difference_as_percent_of_the_mean_size": 4.9, "mean_absolute_difference_in_changes_between_members_as_percent_of_their_mean_size": 1.3}, "r²SCAN-D4 against ωB97M-V": {"on_each_member's_sign": {"agree": 3, "disagree": 0}, "on_each_pair's_order": {"agree": 3, "disagree": 0}, "mean_difference": 9.43, "mean_absolute_difference_as_percent_of_the_mean_size": 2.2, "mean_absolute_difference_in_changes_between_members_as_percent_of_their_mean_size": 6.8}, "LC-ωPBE-D3(BJ) against ωB97M-V": {"on_each_member's_sign": {"agree": 3, "disagree": 0}, "on_each_pair's_order": {"agree": 3, "disagree": 0}, "mean_difference": 6.2, "mean_absolute_difference_as_percent_of_the_mean_size": 1.4, "mean_absolute_difference_in_changes_between_members_as_percent_of_their_mean_size": 2.9}, "CCSD(T) against ωB97M-V": {"on_each_member's_sign": {"agree": 3, "disagree": 0}, "on_each_pair's_order": {"agree": 3, "disagree": 0}, "mean_difference": -7.73, "mean_absolute_difference_as_percent_of_the_mean_size": 1.8, "mean_absolute_difference_in_changes_between_members_as_percent_of_their_mean_size": 11.0}, "ωB97M-V in C-PCM against ωB97M-V": {"on_each_member's_sign": {"agree": 3, "disagree": 0}, "on_each_pair's_order": {"agree": 3, "disagree": 0}, "mean_difference": 0.567, "mean_absolute_difference_as_percent_of_the_mean_size": 0.4, "mean_absolute_difference_in_changes_between_members_as_percent_of_their_mean_size": 11.3}}}]}